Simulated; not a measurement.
{"formula": "TiCr2", "space_group": "Fd-3m", "property": "relaxed structure and formation energy", "method": {"name": "r²SCAN", "program": "dft", "known_error": "On alloys and other crystals with few anions or none in our tests, it missed measured formation enthalpies by 0.05 eV per atom and volumes by 1.5% on average."}, "notes": ["A learned potential took the relaxation's first steps, and DFT finished it. No distortion of lower symmetry was looked for, except any that an order of spins or orbitals brings, so the crystal may be unstable against one.", "The hull is built from a list of measured and predicted phases of these elements, in the same method. Most of those were relaxed by a learned potential and then loosely by DFT, which in a few left the potential's cell as it was.", "In our tests the cohesive energies of 22 transition metals missed by 0.4 eV per atom on average, and a compound carries its elements' errors in proportion.", "The states at the Fermi level are averaged over about 0.1 eV.", "The formation energy is relative to ω-Ti (lower in r²SCAN than its usual form) and antiferromagnetic bcc Cr.", "r²SCAN puts the magnetic metals Cr, Fe and Co too low in energy beside many of their compounds, so one that has been made can seem unstable, most of all where that element is among its competing phases. In our tests, the formation energies of CoSb, Co₂P, Zr₂Co, HfCo₂, FeGe, FeSi and Cr₃Si lay about 0.1 to 0.2 eV per atom above measured ones, but those of Pt's alloys with Cr or Fe (CrPt₃, FePt, FePt₃ and Fe₃Pt) lay about as far below."], "values": {"formation_energy_eV_per_atom": 0.082, "energy_above_hull_meV_per_atom": 82, "cohesive_energy_eV_per_atom": 3.8, "band_gap_eV": 0.0, "states_at_fermi_level_per_eV_per_atom": 0.46, "unenhanced_sommerfeld_coefficient_mJ_per_K2_per_mol_of_atoms": 1.09, "density_g_per_cm3": 6.35, "volume_Å3_per_atom": 13.24, "magnetic_order": "none", "dimensions_of_bonding": 3, "is_polar": false, "nearest_neighbours_Å": {"Cr–Cr": 2.41, "Ti–Cr": 2.83}, "neighbours": {"Ti": "12 Cr at 2.83 Å and 4 Ti at 2.95 Å", "Cr": "6 Cr at 2.41 Å and 6 Ti at 2.83 Å [icosahedron]"}, "lowest_mixture_of_other_formulas": [{"formula": "Cr", "share_of_atoms": 0.667}, {"formula": "Ti", "share_of_atoms": 0.333}], "energy_above_that_mixture_meV_per_atom": 82}, "measured": ["Measured on TiCr2 (P63/mmc): volume 14.05 Å³/atom (diffraction)."], "structure": {"origin_choice": 2, "cell": {"a": 6.823}, "sites": [["Ti", "8a", 0.125, 0.125, 0.125], ["Cr", "16d", 0.5, 0.5, 0.5]], "relaxed_in": "r²SCAN", "before_relaxation": {"source": "a calculated one from the Materials Project", "space_group": "Fd-3m", "origin_choice": 2, "cell": {"a": 6.826}, "sites": [["Ti", "8a", 0.125, 0.125, 0.125], ["Cr", "16d", 0.5, 0.5, 0.5]]}}, "notes_on_the_results": {"notes": ["Another structure of this formula, a measured one (COD 1525360) in space group P6_3/mmc, lies 9 meV per atom above the crystal.", "The relaxed crystal is itself among the listed phases, one from the Materials Project, and the Materials Project or the COD lists a sample in its space group.", "No lower state came from starting with parallel or opposed spins."]}, "run_times": {"relaxation_and_ground_state": ["r²SCAN single point, 17 runs: from 2 s (6 atoms, 432 k-points, light settings) to 90 s (6 atoms, 8×8×8 k-mesh, spin-polarised, light settings) on 4 vCPUs, summing to 9.7 min.", "r²SCAN relaxation (6 atoms, 8×8×8 k-mesh, 3 steps): 5 s on 4 vCPUs (AMD EPYC).", "r²SCAN relaxation, 4 runs (12 atoms, spin-polarised): from 46 s (242 k-points, 8 steps) to 99 s (216 k-points, 10 steps) on 16 vCPUs, summing to 5.4 min.", "r²SCAN single point with band energies (6 atoms, 8×8×8 k-mesh, bands at 108 k-points): 8 s on 4 vCPUs (AMD EPYC).", "Together these used 2.1 vCPU-hours."]}}